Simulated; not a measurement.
{"formula": "Sc6Mg5Tl", "space_group": "Cmmm", "property": "magnetic ground state among collinear orders", "method": {"name": "r²SCAN", "program": "dft", "known_error": "On metals with no moment on V to Ni or in an f shell in our tests, it told rightly whether a magnet has a net moment or is an antiferromagnet in 4 of 7, gave moments to 7 of 18 that have no magnetic order, and made weak magnets' moments several times too large. Its competing phases and elements may have used any of our builds. Put on one zero, their energies agreed within 0.13 meV per atom in nine of ten, but about one magnetic run in fifty ended in another state."}, "notes": ["The moments are spins alone, and a site's is that within a sphere whose radius is about 0.4 of its atom's shortest bond.", "A label such as Sc1 counts that element's sites, in the structure's order.", "The values with spin–orbit coupling rest on a further run, with no atom moved and the spins started along c. All the others leave it out."], "caution": "Some of these results are doubtful; see the notes after them.", "values": {"magnetic_order": "antiferromagnetic", "kind_of_order_is_decided_in_this_method": false, "net_moment_μB_per_formula_unit": 0.0, "site_moments_μB": {"Sc1": [0.29, -0.29], "Sc2": [0.15, -0.15]}, "with_spin_orbit": {"sizes_of_spin_moments_μB": {"Sc": {"from": 0.16, "to": 0.3}}}, "without_it_on_the_same_k_points": {"sizes_of_spin_moments_μB": {"Sc": {"from": 0.15, "to": 0.3}}}, "list_of_orders": [{"order": "the ground state's order (spins opposed in none of the Sc2–Sc2 pairs at 3.53 Å, none of the Sc1–Sc1 pairs at 3.55 Å, 2/3 of the Sc2–Sc2 pairs at 3.59 Å and none of the Sc1–Sc1 pairs at 5.08 Å)", "energy_meV_per_magnetic_atom": -1.0}, {"order": "spins opposed in none of the Sc1–Sc1 pairs at 3.55 Å and all at 5.08 Å (0.3 μB on only 1/3 of the Sc)", "energy_meV_per_magnetic_atom": -0.6}, {"order": "spins opposed in all of the Sc2–Sc2 pairs at 3.53 Å, all of the Sc1–Sc1 pairs at 3.55 Å, 2/3 of the Sc2–Sc2 pairs at 3.59 Å and none of the Sc1–Sc1 pairs at 5.08 Å", "energy_meV_per_magnetic_atom": 0.0}, {"order": "parallel spins (0.3 μB on only 1/3 of the Sc)", "energy_meV_per_magnetic_atom": 0}]}, "structure": {"cell": {"a": 5.093, "b": 15.321, "c": 7.078}, "sites": [["Sc", "4k", 0, 0, 0.2499], ["Sc", "8n", 0, 0.3331, 0.2485], ["Mg", "2b", 0.5, 0, 0], ["Mg", "4i", 0, 0.1663, 0], ["Mg", "4j", 0, 0.1714, 0.5], ["Tl", "2c", 0.5, 0, 0.5]], "relaxed_in": "r²SCAN", "starting_structure": "a calculated one from the Alexandria database"}, "ground_state": {"method": "r²SCAN", "program": "dft", "energy_above_hull_meV_per_atom": 4}, "notes_on_the_results": {"notes": ["By their coarse meshes of k-points, the list's energies can be several meV off.", "The magnetic order is undecided, since the lowest states are too close to rank with confidence. One of them has a net moment of 1.5 μB per formula unit, and the values are for another. Spins are parallel out to 3.56 Å, and opposed in all of the Sc2–Sc2 pairs at 3.60 Å and in none of the Sc1–Sc2 pairs at 3.61 Å. The spins form (010) layers 2.6 Å apart, three up and three down. DFT often gives a metal weak moments that the real one lacks, so this one's may not be real.", "This is the lowest state found from 13 collinear starts. The list's distances and energies, per Sc, are from rougher runs with fewer k-points, on the structure relaxed from parallel spins. With the two compared states relaxed and with the full k-points, this state lies 0.6 meV per Sc below parallel spins. The list leaves out further states, from +0.8 up."]}}